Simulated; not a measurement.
{"formula": "RbKPtP2", "space_group": "Cmcm", "property": "electric field gradients and quadrupole couplings", "method": {"name": "r²SCAN+rVV10", "program": "dft", "known_error": "In our tests on 74 crystals, 83 quadrupole couplings of various elements lay typically 10% from the measured ones, and within 25% four times in five, though small ones can be far off."}, "notes": ["The gradients are for atoms at rest. Vzz is the tensor's principal value of largest size. A coupling is the size of eQVzz/h, for the isotope's tabulated quadrupole moment Q (Stone, IAEA, INDC(NDS)-0833, 2021).", "Spin–orbit coupling is left out, which can move the gradients at and beside Pt. In our tests it moved some heavy elements' by next to nothing, and Bi's in Bi₂Se₃ by over half."], "caution": "Some of these results are doubtful; see the notes after them.", "values": {"sites": {"Rb": {"Vzz_1e21_V_per_m2": -6.51, "asymmetry": 0.73, "isotope": "87Rb", "quadrupole_coupling_size_MHz": 21.0, "highest_NQR_line_MHz": 11.4}, "K": {"Vzz_1e21_V_per_m2": 2.52, "asymmetry": 0.85, "Vzz_axis": "along b", "isotope": "39K", "quadrupole_coupling_size_MHz": 3.67, "highest_NQR_line_MHz": 2.04}, "Pt": {"Vzz_1e21_V_per_m2": null}, "P": {"Vzz_1e21_V_per_m2": 3.97, "asymmetry": 0.5}}}, "structure": {"cell": {"a": 6.199, "b": 14.765, "c": 5.973}, "sites": [["Rb", "4c", 0, 0.2095, 0.25], ["K", "4c", 0, 0.5703, 0.25], ["Pt", "4a", 0, 0, 0], ["P", "8g", 0.176, 0.8957, 0.25]], "relaxed_in": "r²SCAN+rVV10", "starting_structure": "a calculated one, made by putting other elements into a structure from the Materials Project or the Crystallography Open Database and relaxing it with the learned potential PET-OMat"}, "ground_state": {"method": "r²SCAN+rVV10", "program": "dft", "energy_above_hull_meV_per_atom": 32, "magnetic_order": "none"}, "notes_on_the_results": {"notes": ["In 10²¹ V/m², Vzz comes out as +14.6 (asymmetry 0.25) at Pt. That isn't given as a value, since it's what is left of large parts that cancel, on which our codes have disagreed.", "Where the asymmetry is near 1, Vzz's sign and axis say little.", "The remaining notes are on the crystal's structure and ground state.", "At its size, the gap in r²SCAN+rVV10 is typically 20 to 40% too narrow, by our tests, and can be under half the real one."]}, "run_times": {"this_property": ["r²SCAN+rVV10 single point with electric field gradients (10 atoms, 160 k-points): 30 s on 4 vCPUs (Intel Xeon)."]}}